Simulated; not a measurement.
{"formula": "Cs2TeI4Br2", "space_group": "I4/mmm", "property": "relaxed structure and formation energy", "method": {"name": "r²SCAN+rVV10", "program": "our DFT code"}, "notes": ["The values with spin–orbit coupling rest on a further run, with no atom moved. All the others leave it out. In our tests on six compounds, our DFT code and VASP differed by 0.01 eV per atom on average in the coupling's effect on the formation energy.", "The hull is built from a list of measured and predicted phases of these elements, in the same method. Most of those were relaxed by a learned potential and then loosely by DFT, which in a few left the potential's cell as it was.", "The formation energy is relative to bcc Cs, trigonal Te, solid I₂ and solid Br₂.", "Our list of phases has no other structure of this formula, so none was compared.", "The gap of a halide in r²SCAN+rVV10 is typically 25 to 35% too narrow, by our tests.", "With spin–orbit coupling a gap in r²SCAN+rVV10 is usually too narrow, so it needn't be nearer the real one than the gap without."], "values": {"formation_energy_eV_per_atom": -1.046, "energy_above_hull_meV_per_atom": 8, "cohesive_energy_eV_per_atom": 2.47, "band_gap_eV": 1.52, "gap_is_direct": false, "least_direct_gap_eV": 1.94, "density_g_per_cm3": 4.71, "volume_Å3_per_atom": 41.59, "magnetic_order": "none", "formation_energy_with_spin_orbit_eV_per_atom": -1.035, "band_gap_with_spin_orbit_eV": 1.4, "least_direct_gap_with_spin_orbit_eV": 1.66, "dimensions_of_bonding": 3, "is_polar": false, "nearest_neighbours_Å": {"Te–Br": 2.72, "Te–I": 2.94, "Cs–I": 4.03}, "neighbours": {"Cs": "8 I at 4.03 Å and 4 Br at 4.09 Å [CsI₈Br₄ cuboctahedron]", "Te": "2 Br at 2.72 Å and 4 I at 2.94 Å [TeBr₂I₄ octahedron]", "I": "1 Te at 2.94 Å and 4 Cs at 4.03 Å", "Br": "1 Te at 2.72 Å and 4 Cs at 4.09 Å"}, "lowest_mixture_of_other_formulas": [{"formula": "Cs2TeI6", "space_group": "Fm-3m", "share_of_atoms": 0.667, "formation_energy_eV_per_atom": -0.954, "structure_is_from": "the Materials Project"}, {"formula": "Cs2TeBr6", "space_group": "Fm-3m", "share_of_atoms": 0.333, "formation_energy_eV_per_atom": -1.253, "structure_is_from": "the Materials Project"}], "energy_above_that_mixture_meV_per_atom": 8}, "structure": {"cell": {"a": 8.169, "c": 11.219}, "sites": [["Cs", "4d", 0, 0.5, 0.25], ["Te", "2a", 0, 0, 0], ["I", "8h", 0.2547, 0.2547, 0], ["Br", "4e", 0, 0, 0.2426]], "relaxed_in": "r²SCAN+rVV10", "before_relaxation": {"source": "a calculated one from the Open Quantum Materials Database", "space_group": "I4/m", "cell": {"a": 8.291, "c": 11.741}, "sites": [["Cs", "4d", 0, 0.5, 0.25], ["Te", "2a", 0, 0, 0], ["I", "8h", 0.2402, 0.2663, 0], ["Br", "4e", 0, 0, 0.2346]]}}, "notes_on_the_results": {"notes": ["DFT reaches this structure both by itself and after a learned potential has taken the relaxation's first steps. No distortion of lower symmetry was looked for, except any that an order of spins or orbitals brings, so the crystal may be unstable against one.", "The crystal's relaxation began in space group I4/m with 9 atoms in the primitive cell, and ended within 0.03 Å of the higher symmetry of space group I4/mmm.", "No moments survive from a start with parallel spins.", "The band gap is indirect, from the zone-boundary point k = (0.5, 0.5, 0.5) to the zone-boundary point k = (0.5, 0, 0.5). The least direct gap lies at the zone-boundary point k = (0.5, 0, 0.5). Here k is in the reciprocal axes of the conventional cell."], "on_the_method": {"known_error": "On compounds with a large volume per atom in our tests, it missed measured formation enthalpies by 0.06 eV per atom and volumes by 1.7% on average. Its competing phases and elements may have used any of our builds. Put on one zero, their energies agreed within 0.13 meV per atom in nine of ten, but about one magnetic run in fifty ended in another state."}}, "run_times": {"relaxation_and_ground_state": ["The learned potential PET-MAD, first guess at the structure, which DFT may not use (9 atoms): 11 s on 4 vCPUs (AMD EPYC).", "Our DFT code, r²SCAN+rVV10 single point, 3 runs (9 atoms): from 6 s (16 k-points) to 14 s (3×3×3 k-mesh, spin-polarised) on 4 vCPUs, summing to 31 s.", "Our DFT code, r²SCAN+rVV10 relaxation, 2 runs (9 atoms): 11 s (16 k-points, 5 steps) and 15 s (3×3×3 k-mesh, 7 steps) on 4 vCPUs (Intel Xeon).", "Our DFT code, r²SCAN+rVV10 relaxation (9 atoms, 5×5×5 k-mesh, 2 steps): 7 s on 16 vCPUs (AMD EPYC).", "Our DFT code, r²SCAN+rVV10 single point with band energies, 2 runs (9 atoms, 3×3×3 k-mesh): 6 s (bands at 44 k-points) and 8 s (bands at 42 k-points) on 16 vCPUs (AMD EPYC).", "Our DFT code, r²SCAN+rVV10 single point with band energies (9 atoms, 3×3×3 k-mesh, bands at 15 k-points): 7 s on 4 vCPUs (Intel Xeon).", "Our DFT code, r²SCAN+rVV10+SOC single point with band energies, 2 runs (9 atoms, 16 k-points): 7 s (bands at 10 k-points) and 10 s (with a search for the band edges over many further k-points) on 16 vCPUs.", "Together these used 15 vCPU-minutes."]}}